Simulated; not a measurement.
{"formula": "HgPdTeO6", "space_group": "P-31c", "property": "band gap", "method": {"name": "HSE06, without phonons or spin–orbit coupling, but for the values that name the coupling", "program": "dft", "known_error": "We have no test on such crystals, and in our tests on nine compounds of Pd, Pt or Ir without moments, none an oxide, fluoride or chloride, HSE06 missed the measured gap by 0.3 eV on average, either way."}, "notes": ["If this gap lies between the filled and the empty d levels of Pd, excitations within that shell can absorb light far below it.", "HSE06's band edges were sought on its k-mesh, at points where the ground state's bands lie at or near their edges, and where its own levels pointed to a narrower gap. So a place that symmetry doesn't fix is usually taken from those bands, and is only rough.", "The change that spin–orbit coupling makes to the gap is from HSE06 made self-consistent with it.", "Coordinates of k are in the reciprocal axes of the conventional cell."], "structure": {"cell": {"a": 5.192, "c": 9.891}, "sites": [["Hg", "2b", 0, 0, 0], ["Pd", "2c", "1/3", "2/3", 0.25], ["Te", "2d", "2/3", "1/3", 0.25], ["O", "12i", 0.0078, 0.3711, 0.6413]], "relaxed_in": "r²SCAN", "starting_structure": "a calculated one from the Alexandria database"}, "values": {"band_gap_eV": 2.85, "gap_type": "indirect, but nearly direct", "valence_top_at": "near k = (0.55, −0.27, 0.45)", "conduction_bottom_at": "Γ", "least_direct_gap_eV": 2.88, "least_direct_gap_at": "Γ", "band_gap_with_spin_orbit_eV": 2.81, "least_direct_gap_with_spin_orbit_eV": 2.83}, "ground_state": {"method": "r²SCAN", "program": "dft", "energy_above_hull_meV_per_atom": 0, "band_gap_eV": 1.69, "band_gap_with_spin_orbit_eV": 1.67, "magnetic_order": "none"}, "run_times": {"this_property": ["HSE06 single point with band energies, 2 runs (18 atoms): 27 s (32 k-points, bands at 1 k-point) and 52 s (48 k-points, bands at 5 k-points) on 16 vCPUs (Intel Xeon).", "HSE06+SOC single point with band energies (18 atoms, 32 k-points, bands at 1 k-point): 1.8 min on 32 vCPUs (Intel Xeon).", "Together these used 79 vCPU-minutes."]}}